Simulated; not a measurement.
{"title": "A matched pair for the selective deposition of Mo: Mo(C₆H₆)₂, with no inhibitor, on oxidised TiN and on SiO₂", "precursor": "Mo(C₆H₆)₂ [bis(benzene)molybdenum]", "co-reactant": "H₂ [hydrogen]", "series": ["Selective deposition: Mo(C₆H₆)₂ [bis(benzene)molybdenum], with no inhibitor, on two surfaces. The first is each member in turn, and the second is amorphous SiO₂ with 4.1 OH per nm²", "Selective deposition: each precursor, with no inhibitor, on two surfaces. The first is TiN(111), with a full layer of O in the places of the next N, and H on one O in three, and the second is amorphous SiO₂ with 4.1 OH per nm²"], "method": "Plane-wave PAW DFT, on periodic slabs. Learned potentials quenched any glass and proposed the poses and paths, and r²SCAN+rVV10 refined the lowest, so it gives the structures, bond lengths and charges. The other functionals' energies are single points on those structures, with hybrids only where the slab has a gap. A lower pose or path may exist, and only a few sorts of first reaction were searched.", "known_errors": "Such calculations failed our test of whether they predict a measured selectivity. A kinetic rule, which we fixed beforehand, turned their energies into a call of growth on one surface, on the other, or with no selectivity. It was right for 22 of 50 published cases (44%), where always saying “no selectivity” is right for 25. Of the 25 selective cases it got 6 and had 3 backwards, and it called 9 of the other 25 selective. Where all the functionals agreed it was right for 19 of 38. On 24 further cases it got 11, as does that same guess. This tests the slabs, the energies and that rule together, and says nothing of any one energy's accuracy. The simpler comparisons of rates that are given here weren't tested themselves, and neither they nor the methods' agreement should be read as a forecast of whether or where a film grows. Each surface is one small, ideal patch, which is taken to stay as it is. A rate is that of the most reactive site that was found, however scarce, so a face with few such sites can seem as reactive as one with many. Steps, grain boundaries, dirt, later reactions, the precursor's decomposition in the gas and the growth of nuclei are left out, so a ratio of first steps' rates isn't a film's selectivity. This method's transition states missed our check against measurements: r²SCAN+rVV10 put 18 of 19, mostly of small molecules on silicon and metals, lower against the gas than experiments do, and was off by 0.38 eV on average (76% of their mean size, or 3.7 decades in a rate at 250 °C), and rev-vdW-DF2 by 0.30 eV (59%). A second check judged r²SCAN+rVV10's mean errors by pass marks that we fixed beforehand. Its measurements are mostly of small molecules, and its desorptions mostly of weakly bound ones, near 200 K. The 55 free-energy barriers to desorption from metals were 22% off, mostly too high, which passes, but is no better than guessing one value for all (rev-vdW-DF2 was 30% off, mostly too low, and misses). Without Au and Ag r²SCAN+rVV10's error is 32%, which would miss. The 31 on bare oxides and graphite were 18% off, which passes (rev-vdW-DF2 was 29% off, and misses). The 20 prefactors of desorption were 1.5 decades off, mostly too high, which only just passes, but is no better than guessing one value for all. The 16 free-energy barriers to a first reaction on metals were 26% off, mostly too low, which misses (rev-vdW-DF2 was 26% off, mostly too low, and misses). The 14 free-energy barriers to a layer's decomposition on metals were 51% off, mostly too high, which misses, and is no better than guessing one value for all (rev-vdW-DF2 was 50% off, and misses). The worst was four times too high, in a perfect layer that left its fragments no free site, and 3 more layers gave no value. The 10 chances that a precursor reacts at a collision were 4.2 decades off, too high in 8, which misses, and is no better than guessing one value for all (rev-vdW-DF2 was 4.0 decades off, too high in 8, and misses). About half of those references are our estimates from the dose that saturates a face, whereas the calculation is for its best site. The 12 chances that H₂ or CH₄ reacts at a collision with a metal were 1.6 decades off, too high in 12, which passes (rev-vdW-DF2 was 1.0 decades off, too high in 10, and passes). The 43 full layers' densities were 27% off, which misses. On metals the outcome was right for 42 of 43 molecules that react on heating, and 18 of 27 that leave whole, which misses. Another 5 of its slowest cases hadn't ended. No rate was checked for a precursor of Mo, Ru or Hf, on a native oxide, or for any precursor on a layer. Our oxidised TiN ends in a closed, ordered layer, in which each O is bonded to three Ti, with no terminal OH or open Ti. In r²SCAN+rVV10 at 250 °C, eight inhibitors reacted 3 to 26 decades more slowly on it than on our amorphous TiO₂, so a real, disordered oxide on TiN may be far more reactive. The SiO₂ slab isn't in its lowest form. The values here count from the slab as it was prepared, unless they say otherwise.", "definitions": "Energies are electronic ones, in eV, with no zero-point term. A binding energy, a top and a reaction energy count from the surface and the molecule apart, and are negative where they lie lower. A reaction's top is its highest saddle, or what stands in for one, and its products may lie higher still. Its barrier is that top above the whole molecule's bound state, as it's given. No barrier was searched between that state and the gas or a path's start, so the desorption barrier is taken as the binding's size. A reaction's values are those of the site where its path was followed, and its product may lie lower at another. A table of the fastest reaction's rates takes each method's own fastest at each temperature. A star marks what is bound to the surface, and ·H a molecule or ligand that has taken up a hydrogen.", "rates": {"about": "Rates are by transition-state theory, from each named method's energies on r²SCAN+rVV10's structures, with a value for each temperature. The spread is the range of the methods' logarithms. rev-vdW-DF2 and optB88-vdW are close kin, so their agreement shows little. Gases are ideal, with their translation, rigid rotation, symmetry number and spin. Calculated vibrations are r²SCAN+rVV10's harmonic ones, of the whole molecule and of the surface's light atoms that it engages. A small imaginary one counts as real, and any under 50 cm⁻¹ is raised to that. Estimated vibrations come from a rule of ours, which turns a gas's rigid motions into soft vibrations and is fitted to calculated ones, so their prefactors are only typical ones. On 919 calculated states, most of them outside that fit, it misses the free energy's thermal part by 12% on average (about 13-fold in a rate at 280 °C), and by far more with bulky ligands, so it's shifted to match a like calculated state where there is one. Where H₂ meets a precursor's fragment, the estimate for a top or an added product is instead the median of the like calculated ones, which misses those by 7% on average. Every site is taken to cover 0.2 nm², to match the calculated one, to ignore its neighbours and to trap each molecule that strikes it while it's empty. Desorption follows from that by detailed balance. “At once” marks a constant over kT/h, about 10¹³ s⁻¹, where this theory fails and no spread is given. A reaction's rate is how fast an unreacted site is converted for good, if that were its only reaction. A product can fall back until its by-product leaves, or until a further step uses it up, which is assumed to take a second. Only the time that a site spends unreacted is counted, so a rate can exceed that step's. The rate includes the wait for a molecule, so it can't exceed the collisions, and methods that all reach that limit may still differ on the barrier. Tunnelling, other conformers and a weakly bound molecule's free gliding are left out, so the spread isn't the whole error. These are single steps on an ideal face, and not rates of growth.", "celsius": [150, 250, 350], "pressures_Pa": {"precursor": 10, "co-reactant": 100}}, "surfaces": {"oxidised TiN": {"is": "TiN(111), with a full layer of O in the places of the next N, and H on one O in three", "note": "The full, ordered layer is an idealised ending.", "work_function_eV": {"r²SCAN+rVV10": 3.53}}, "SiO₂": {"is": "amorphous SiO₂ with 4.1 OH per nm²", "note": "This is one patch of 1.5 nm² of one glass, whose sites differ from each other and from other patches'. It has strained small rings, and hollows about 5 Å deep.", "slab's_band_edges_from_the_vacuum_eV": {"r²SCAN+rVV10": {"highest_filled": -8.15, "lowest_empty": -1.93}, "HSE06-D3(BJ)": {"highest_filled": -9.09, "lowest_empty": -1.75}}}}, "precursor_on_the_clean_surfaces": {"oxidised TiN": {"cell": "0.93 nm², 112 atoms before the gas, 3×3 k-points and 540 eV", "whole_molecule": {"held_by": "no bond or hydrogen bond, going by distances", "shortest_distances_Å": {"its Mo to the face's H": 2.94}, "bader_charge_of_the_bound_molecule_e": 0.17, "binding_energy_eV": {"r²SCAN+rVV10": -1.01, "rev-vdW-DF2": -0.89, "optB88-vdW": -1.11, "spread": "0.22 eV (22%)"}, "vibrations": "calculated", "desorption": {"log10_prefactor_per_second_at_250_C": 16.6, "log10_rate_constant_per_second": {"r²SCAN+rVV10": [6.0, 8.0, 9.4], "rev-vdW-DF2": [7.5, 9.2, 10.4], "optB88-vdW": [4.9, 7.1, 8.6], "spread": [2.6, 2.1, 1.8]}}}, "fastest_reaction_by_r²SCAN+rVV10_at_250_C": {"equation": "Mo(C₆H₆)₂ → Mo(C₆H₆)* + C₆H₆", "sort": "loss of its C₆H₆ to the gas", "lengths_at_its_top_Å": {"Mo–C, parting": 2.38, "Mo–O, forming": 3.62}, "barrier_eV": {"r²SCAN+rVV10": 1.78, "rev-vdW-DF2": 1.74, "optB88-vdW": 1.67, "spread": "0.11 eV (6%)"}, "top_eV": {"r²SCAN+rVV10": 0.76, "rev-vdW-DF2": 0.85, "optB88-vdW": 0.56, "spread": "0.29 eV (38%)"}, "reaction_energy_with_the_by_product_in_the_gas_eV": {"r²SCAN+rVV10": 0.16, "rev-vdW-DF2": 0.16, "optB88-vdW": -0.03, "spread": "0.19 eV (119%)"}, "desorption_barrier_of_the_by_product_eV": {"r²SCAN+rVV10": 0.49, "rev-vdW-DF2": 0.42, "optB88-vdW": 0.59, "spread": "0.17 eV (35%)"}, "vibrations": "calculated", "log10_prefactor_per_second_at_250_C": 13.5}, "log10_rate_of_the_fastest_reaction_per_site_per_second": {"r²SCAN+rVV10": [-9.1, -7.2, -5.9], "rev-vdW-DF2": [-10.1, -8.1, -6.6], "optB88-vdW": [-6.7, -5.2, -4.2], "spread": [3.4, 2.9, 2.4]}, "other_reactions": [{"equation": "O–H* + Mo(C₆H₆)₂ → O–Mo(C₆H₆)(C₆H₆·H)*", "doubts": ["Some of these results are doubtful; see the notes after them."], "r²SCAN+rVV10": {"top_eV": 0.94, "reaction_energy_eV": 0.19}, "notes_on_the_results": {"doubts": ["At 250 °C its product mostly falls back.", "Another proposed path, which might be lower, came to nothing in DFT.", "A path with a saddle 0.23 eV lower was passed over, for its poorer product or its other stages.", "Its reaction energy is that of a lower form of the product, to which no way was calculated."]}}]}, "SiO₂": {"cell": "1.45 nm², 101 atoms before the gas, 1×1 k-points and 540 eV", "whole_molecule": {"held_by": "no bond or hydrogen bond, going by distances", "shortest_distances_Å": {"its Mo to the face's H": 2.81}, "bader_charge_of_the_bound_molecule_e": 0.11, "binding_energy_eV": {"r²SCAN+rVV10": -1.07, "rev-vdW-DF2": -0.94, "optB88-vdW": -1.21, "HSE06-D3(BJ)": -1.13, "ωB97M-V": -1.14, "spread": "0.27 eV (25%)"}, "vibrations": "calculated", "desorption": {"log10_prefactor_per_second_at_250_C": 16.7, "log10_rate_constant_per_second": {"r²SCAN+rVV10": [5.6, 7.7, 9.2], "rev-vdW-DF2": [7.2, 9.0, 10.2], "optB88-vdW": [4.0, 6.5, 8.1], "HSE06-D3(BJ)": [4.9, 7.2, 8.7], "ωB97M-V": [4.8, 7.1, 8.6], "spread": [3.2, 2.5, 2.1]}}}, "fastest_reaction_by_r²SCAN+rVV10_at_250_C": {"equation": "O–H* + Mo(C₆H₆)₂ → O–Mo(C₆H₆)(C₆H₆·H)*", "doubts": ["Some of these results are doubtful; see the notes after them."], "sort": "addition of the face's O–H to its C₆H₆ ligand and its Mo", "lengths_at_its_top_Å": {"O–H, parting": 3.29, "H–C, forming": 2.34, "Mo–O, forming": 2.79}, "bader_charge_of_the_gas's_atoms_at_its_end_e": 0.84, "barrier_eV": {"r²SCAN+rVV10": 1.08, "rev-vdW-DF2": 0.95, "optB88-vdW": 0.79, "HSE06-D3(BJ)": 1.28, "ωB97M-V": 1.22, "spread": "0.49 eV (45%)"}, "top_eV": {"r²SCAN+rVV10": 0.0, "rev-vdW-DF2": 0.01, "optB88-vdW": -0.42, "HSE06-D3(BJ)": 0.15, "ωB97M-V": 0.07, "spread": "0.57 eV"}, "reaction_energy_eV": {"r²SCAN+rVV10": -1.01, "rev-vdW-DF2": -0.96, "optB88-vdW": -1.34, "HSE06-D3(BJ)": -0.91, "ωB97M-V": -0.94, "spread": "0.43 eV (43%)"}, "vibrations": "calculated", "log10_prefactor_per_second_at_250_C": 12.3, "notes_on_the_results": {"doubts": ["By r²SCAN+rVV10 at 250 °C its product mostly falls back, so its rate rests on the assumed further step, and would be higher if that is quicker.", "Another proposed path, which might be lower, came to nothing in DFT.", "Its reaction energy is that of a lower form of the product, to which no way was calculated."]}}, "log10_rate_of_the_fastest_reaction_per_site_per_second": {"r²SCAN+rVV10": [-3.1, -5.2, -6.6], "rev-vdW-DF2": [-3.7, -5.7, -7.0], "optB88-vdW": [0.4, -2.0, -4.0], "HSE06-D3(BJ)": [-4.4, -6.2, -7.5], "ωB97M-V": [-4.0, -5.9, -7.2], "spread": [4.8, 4.2, 3.5]}, "other_reactions": [{"equation": "Mo(C₆H₆)₂ → Mo(C₆H₆)* + C₆H₆", "no_result": "DFT followed it, but its top, its product or its rate was unsound, so its values are left out. As calculated it wasn't clearly faster than those that are given, though it might be."}]}}, "co_reactant_on_the_clean_surface": {"oxidised TiN": {"cell": "0.93 nm², 112 atoms before the gas, 3×3 k-points and 540 eV", "whole_molecule": {"held_by": "no bond or hydrogen bond, going by distances", "shortest_distances_Å": {"its H to the face's H": 2.23}, "bader_charge_of_the_bound_molecule_e": 0.0, "binding_energy_eV": {"r²SCAN+rVV10": -0.08, "rev-vdW-DF2": -0.08, "optB88-vdW": -0.1, "spread": "0.02 eV"}, "vibrations": "calculated", "desorption": {"log10_prefactor_per_second_at_250_C": 12.7, "log10_rate_constant_per_second": {"r²SCAN+rVV10": [12.8, 12.8, 12.8], "rev-vdW-DF2": [12.8, 12.8, 12.8], "optB88-vdW": [12.6, 12.6, 12.6], "spread": [0.2, 0.2, 0.2]}}}, "fastest_reaction_by_r²SCAN+rVV10_at_250_C": {"equation": "OH* + H₂ → H* + H₂O", "sort": "condensation of its H–H with the face's O–H group", "lengths_at_its_top_Å": {"H–H, parting": 1.14, "H–O, forming": 1.04, "Ti–H, forming": 1.76}, "barrier_eV": {"r²SCAN+rVV10": 2.64, "rev-vdW-DF2": 2.62, "optB88-vdW": 2.71, "spread": "0.09 eV (3%)"}, "top_eV": {"r²SCAN+rVV10": 2.56, "rev-vdW-DF2": 2.54, "optB88-vdW": 2.6, "spread": "0.06 eV (2%)"}, "reaction_energy_with_the_by_product_in_the_gas_eV": {"r²SCAN+rVV10": 1.66, "rev-vdW-DF2": 1.53, "optB88-vdW": 1.62, "spread": "0.13 eV (8%)"}, "desorption_barrier_of_the_by_product_eV": {"r²SCAN+rVV10": 0.65, "rev-vdW-DF2": 0.59, "optB88-vdW": 0.62, "spread": "0.06 eV (9%)"}, "vibrations": "calculated", "log10_prefactor_per_second_at_250_C": 10.5}, "log10_rate_of_the_fastest_reaction_per_site_per_second": {"r²SCAN+rVV10": [-27.7, -21.6, -17.6], "rev-vdW-DF2": [-27.4, -21.4, -17.4], "optB88-vdW": [-28.1, -22.0, -17.9], "spread": [0.7, 0.6, 0.5]}, "other_reactions": [{"equation": "H₂ → H* + H*", "r²SCAN+rVV10": {"top_eV": 2.7, "reaction_energy_eV": 1.2}}]}}, "co_reactant_on_what_the_precursor_leaves_at_250_C": {"oxidised TiN": {"the_fragment": "It's the product of Mo(C₆H₆)₂ → Mo(C₆H₆)* + C₆H₆. The fragment is taken as given. By r²SCAN+rVV10 at 250 °C and 10 Pa it forms at 10^-7.2 s⁻¹ for each site. That first reaction has doubts of its own. An atom that is called the face's may be the fragment's.", "cell": "0.93 nm², 125 atoms before the gas, 3×3 k-points and 540 eV", "whole_molecule": {"held_by": "no bond or hydrogen bond, going by distances", "shortest_distances_Å": {"its H to the face's O": 2.49}, "bader_charge_of_the_bound_molecule_e": 0.0, "binding_energy_eV": {"r²SCAN+rVV10": -0.1, "rev-vdW-DF2": -0.11, "optB88-vdW": -0.14, "spread": "0.04 eV (40%)"}, "vibrations": "calculated", "desorption": {"log10_prefactor_per_second_at_250_C": 12.9, "log10_rate_constant_per_second": {"r²SCAN+rVV10": [12.8, 12.8, 12.8], "rev-vdW-DF2": [12.7, 12.7, 12.7], "optB88-vdW": [12.4, 12.5, 12.5], "spread": [0.4, 0.3, 0.3]}}}, "fastest_reaction_by_r²SCAN+rVV10_at_250_C": {"equation": "Mo(C₆H₆)* + H₂ → MoH(C₆H₆·H)*", "doubts": ["Its top is the highest structure on the lowest way through all that DFT's search calculated, and may be no true saddle.", "Some of these results are doubtful; see the notes after them."], "sort": "transfer of its hydrogen to the fragment's C₆H₆", "lengths_at_its_top_Å": {"H–H, parting": 2.54, "H–C, forming": 1.14, "Mo–H, forming": 1.74}, "bader_charge_of_the_gas's_atoms_at_its_end_e": -0.33, "barrier_eV": {"r²SCAN+rVV10": 0.81, "rev-vdW-DF2": 0.88, "optB88-vdW": 0.91, "spread": "0.10 eV (12%)"}, "top_eV": {"r²SCAN+rVV10": 0.71, "rev-vdW-DF2": 0.77, "optB88-vdW": 0.77, "spread": "0.06 eV (8%)"}, "reaction_energy_eV": {"r²SCAN+rVV10": 0.48, "rev-vdW-DF2": 0.53, "optB88-vdW": 0.52, "spread": "0.05 eV (10%)"}, "vibrations": "calculated", "log10_prefactor_per_second_at_250_C": 9.6, "notes_on_the_results": {"doubts": ["An approximate top stands in for its transition state, so its rate is rough. By r²SCAN+rVV10 at 250 °C its product mostly falls back, so its rate rests on the assumed further step, and would be higher if that is quicker.", "Its path passes through a reacted state 0.4 eV below its product in r²SCAN+rVV10, in which the new bonds aren't yet those of the equation. The reaction may stop there, and that earlier step has no rate of its own here."]}}, "log10_rate_of_the_fastest_reaction_per_site_per_second": {"r²SCAN+rVV10": [-17.5, -16.0, -12.5], "rev-vdW-DF2": [-18.0, -15.0, -11.5], "optB88-vdW": [-17.9, -15.1, -11.5], "spread": [0.5, 1.0, 1.0]}, "other_reactions": [{"equation": "Mo(C₆H₆)* + H₂ → MoH(C₆H₆)* + H*, with that H on an atom that held the fragment", "r²SCAN+rVV10": {"top_eV": 0.69, "reaction_energy_eV": 0.61}, "notes_on_the_results": {"doubts": ["At 250 °C its product mostly falls back."]}}, {"equation": "Mo(C₆H₆)* + H₂ → Mo(H₂)* + C₆H₆", "r²SCAN+rVV10": {"reaction_energy_with_the_by_product_in_the_gas_eV": 2.43}}]}, "SiO₂": {"the_fragment": "It's the product of O–H* + Mo(C₆H₆)₂ → O–Mo(C₆H₆)(C₆H₆·H)*. The fragment is taken as given. By r²SCAN+rVV10 at 250 °C and 10 Pa it forms at 10^-0.2 s⁻¹ for each site, and falls back at 10^5.0 s⁻¹. That first reaction has doubts of its own. ·H₂ marks a ligand that has taken up two hydrogens. An atom that is called the face's may be the fragment's.", "cell": "1.45 nm², 126 atoms before the gas, 1×1 k-points and 540 eV", "whole_molecule": {"held_by": "no bond or hydrogen bond, going by distances", "shortest_distances_Å": {"its H to the face's H": 2.26}, "bader_charge_of_the_bound_molecule_e": 0.0, "binding_energy_eV": {"r²SCAN+rVV10": -0.09, "rev-vdW-DF2": -0.09, "optB88-vdW": -0.11, "HSE06-D3(BJ)": -0.11, "ωB97M-V": -0.11, "spread": "0.02 eV"}, "vibrations": "calculated", "desorption": {"log10_rate_constant_per_second": {"r²SCAN+rVV10": ["at once", "at once", "at once"], "rev-vdW-DF2": ["at once", "at once", "at once"], "optB88-vdW": ["at once", "at once", 13.1], "HSE06-D3(BJ)": ["at once", "at once", 13.1], "ωB97M-V": ["at once", "at once", 13.1]}}}, "fastest_reaction_by_r²SCAN+rVV10_at_250_C": {"equation": "Mo(C₆H₆)(C₆H₆·H)* + H₂ → MoH(C₆H₆)(C₆H₆·H)* + H*, with that H on an atom that held the fragment, and then MoC₁₂H₁₄ leaves to the gas", "doubts": ["Some of these results are doubtful; see the notes after them."], "sort": "scission of its H–H bond across the fragment's bond to the face", "lengths_at_its_top_Å": {"H–H, parting": 0.75, "H–O, forming": 2.28, "Mo–H, forming": 2.45}, "barrier_eV": {"r²SCAN+rVV10": 0.69, "rev-vdW-DF2": 0.68, "optB88-vdW": 0.68, "HSE06-D3(BJ)": 0.66, "ωB97M-V": 0.68, "spread": "0.03 eV (4%)"}, "top_eV": {"r²SCAN+rVV10": 0.59, "rev-vdW-DF2": 0.6, "optB88-vdW": 0.57, "HSE06-D3(BJ)": 0.55, "ωB97M-V": 0.57, "spread": "0.05 eV (8%)"}, "reaction_energy_with_the_by_product_in_the_gas_eV": {"r²SCAN+rVV10": 1.17, "rev-vdW-DF2": 1.15, "optB88-vdW": 1.54, "HSE06-D3(BJ)": 1.14, "ωB97M-V": 1.25, "spread": "0.40 eV (34%)"}, "desorption_barrier_of_the_by_product_eV": {"r²SCAN+rVV10": 1.28, "rev-vdW-DF2": 1.19, "optB88-vdW": 1.52, "HSE06-D3(BJ)": 1.42, "ωB97M-V": 1.37, "spread": "0.33 eV (26%)"}, "vibrations": "calculated and estimated", "log10_prefactor_per_second_at_250_C": 11.7, "notes_on_the_results": {"doubts": ["Its by-product was taken away and the rest relaxed. A short scan of any bond that held it met nothing harder than the reaction itself, but no saddle was searched for, so the rate is an upper limit.", "A path with a saddle 0.29 eV lower was passed over, for its poorer product or its other stages."]}}, "log10_rate_of_the_fastest_reaction_per_site_per_second": {"r²SCAN+rVV10": [-4.4, -2.1, -0.9], "rev-vdW-DF2": [-4.2, -2.1, -1.0], "optB88-vdW": [-8.2, -5.2, -2.9], "HSE06-D3(BJ)": [-4.1, -1.8, -0.6], "ωB97M-V": [-5.3, -2.5, -0.9], "spread": [4.1, 3.4, 2.3]}, "other_reactions": [{"equation": "Mo(C₆H₆)(C₆H₆·H)* + H₂ → Mo(C₆H₆·H)(H₂)* + C₆H₆, with further changes of bonds, with the co-reactant's H–H bond parted", "doubts": ["Some of these results are doubtful; see the notes after them."], "r²SCAN+rVV10": {"top_eV": 1.06, "reaction_energy_with_the_by_product_in_the_gas_eV": 1.17}, "notes_on_the_results": {"doubts": ["Its top is a constrained structure, and no saddle.", "Bonds other than its own changed too, and the energies include that."]}}, {"equation": "Mo(C₆H₆)(C₆H₆·H)* + H₂ → MoH(C₆H₆)* + C₆H₆·H₂", "doubts": ["Some of these results are doubtful; see the notes after them."], "r²SCAN+rVV10": {"top_eV": 0.84, "reaction_energy_with_the_by_product_in_the_gas_eV": 1.67}, "notes_on_the_results": {"doubts": ["One of its bonds parts where no saddle was located, so its saddle is that of another stage."]}}]}}, "comparison": {"about": "These are calculated steps on ideal slabs, and no forecast of whether or where a film grows, even where the methods agree. A rule that we built on such steps called 22 of 50 published cases of selective deposition rightly (44%), where always saying “no selectivity” gets 25. What follows comes from the same states as the rates above. The precursor's uptake is how often an empty site gains it for at least a second. Where the bound molecule stays that long, every collision is assumed to count, less any that a calculated saddle before that state turns back. Otherwise it's the collisions times the chance of its likeliest reaction that leaves its central atom there. It has a range where a product can fall back or carry that atom off, or where the whole molecule, if it ignored its neighbours, would fill most sites but leaves within a second, as the further step that uses that state up takes a second or no time. Where r²SCAN+rVV10 has a by-product leave within that second, its calculated exit is the further step, and gives no range.", "log10_of_the_precursor's_uptake_on_oxidised TiN_over_that_on_SiO₂": {"r²SCAN+rVV10": ["-9.0 to -6.0", "-7.0 to -2.0", "-5.7 to 0.7"], "rev-vdW-DF2": ["-9.9 to -6.5", "-7.8 to -2.4", "-6.3 to 0.4"], "optB88-vdW": ["-10.9 to -7.5", "-8.9 to -3.2", "-7.4 to -0.3"], "spread": [1.9, 1.9, 1.7]}, "at_250_C": "By r²SCAN+rVV10, on oxidised TiN the precursor is taken up by reacting (Mo(C₆H₆)₂ → Mo(C₆H₆)* + C₆H₆), at about 10^-7 s⁻¹. On oxidised TiN that reaction may have an easier way than the one that is given, so the rate may be too low. On SiO₂ the precursor is taken up by reacting (O–H* + Mo(C₆H₆)₂ → O–Mo(C₆H₆)(C₆H₆·H)*), at about 10^-5 s⁻¹, or at about 10^0 s⁻¹ if that product, which can fall back, is used up at once. On SiO₂ that reaction may have an easier way than the one that is given, so the rate may be too low. Its calculated uptake is at least tenfold faster on SiO₂ by all 3 methods."}}